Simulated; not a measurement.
{"formula": "CsRbCdCl4", "space_group": "I4mm", "property": "relaxed structure and formation energy", "method": {"name": "r²SCAN+rVV10", "program": "dft"}, "notes": ["A learned potential took the relaxation's first steps, and DFT finished it. No distortion of lower symmetry was looked for, except any that an order of spins or orbitals brings, so the crystal may be unstable against one.", "The hull is built from a list of measured and predicted phases of these elements, in the same method. Most of those were relaxed by a learned potential and then loosely by DFT, which in a few left the potential's cell as it was.", "A label such as Cl1 counts that element's sites, in the structure's order.", "The formation energy is relative to bcc Cs, bcc Rb, hcp Cd and Cl₂ molecules.", "Our list of phases has no other structure of this formula, so none was compared.", "The gap of a halide in r²SCAN+rVV10 is typically 25 to 35% too narrow, by our tests."], "structure": {"cell": {"a": 5.2, "c": 16.507}, "sites": [["Cs", "2a", 0, 0, 0], ["Rb", "2a", 0, 0, 0.2811], ["Cd", "2a", 0, 0, 0.6405], ["Cl", "2a", 0, 0, 0.4825], ["Cl", "2a", 0, 0, 0.798], ["Cl", "4b", 0, 0.5, 0.1452]], "relaxed_in": "r²SCAN+rVV10", "before_relaxation": {"source": "a calculated one from the Alexandria database", "space_group": "I4mm", "cell": {"a": 5.34, "c": 16.722}, "sites": [["Cs", "2a", 0, 0, 0], ["Rb", "2a", 0, 0, 0.2805], ["Cd", "2a", 0, 0, 0.642], ["Cl", "2a", 0, 0, 0.4855], ["Cl", "2a", 0, 0, 0.7973], ["Cl", "4b", 0, 0.5, 0.1451]]}}, "values": {"formation_energy_eV_per_atom": -1.977, "energy_above_hull_meV_per_atom": 14, "cohesive_energy_eV_per_atom": 3.15, "band_gap_eV": 3.83, "gap_is_direct": false, "least_direct_gap_eV": 4.26, "density_g_per_cm3": 3.52, "volume_Å3_per_atom": 31.89, "magnetic_order": "none", "dimensions_of_bonding": 3, "is_polar": true, "nearest_neighbours_Å": {"Cd–Cl": 2.6, "Rb–Cl": 3.32, "Cs–Cl": 3.33}, "neighbours": {"Cs": "9 Cl (1 at 3.33, 4 at 3.54 and 4 at 3.69 Å)", "Rb": "9 Cl (1 at 3.32, 4 at 3.43 and 4 at 3.69 Å)", "Cd": "6 Cl (5 at 2.60 and 1 at 2.61 Å) [CdCl₆ octahedron]", "Cl1": "1 Cd at 2.61 Å, 1 Rb at 3.32 Å and 4 Cs at 3.69 Å", "Cl2": "1 Cd at 2.60 Å, 1 Cs at 3.33 Å and 4 Rb at 3.69 Å", "Cl3": "2 Cd at 2.60 Å (177° apart), 2 Rb at 3.43 Å and 2 Cs at 3.54 Å"}, "lowest_mixture_of_other_formulas": [{"formula": "Cs4Cd3Cl10", "space_group": "I4/mmm", "share_of_atoms": 0.607, "formation_energy_eV_per_atom": -1.925, "structure_is_from": "Alexandria"}, {"formula": "Rb4CdCl6", "space_group": "R-3c", "share_of_atoms": 0.393, "formation_energy_eV_per_atom": -2.092, "structure_is_from": "the Materials Project"}], "energy_above_that_mixture_meV_per_atom": 14}, "notes_on_the_results": {"notes": ["Through its 6 Cl, Cd shares corners with 4 Cd (Cd–Cl–Cd 177°). That count leaves out Cs and Rb.", "No moments survive from a start with parallel spins.", "The band gap is indirect, from the zone-boundary point k = (0.5, 0.5, 0.5) to Γ. The least direct gap lies at Γ. Here k is in the reciprocal axes of the conventional cell."], "on_the_method": {"known_error": "On compounds with a large volume per atom in our tests, it missed measured formation enthalpies by 0.06 eV per atom and volumes by 1.7% on average. Its competing phases and elements may have used any of our builds. Put on one zero, their energies agreed within 0.13 meV per atom in nine of ten, but about one magnetic run in fifty ended in another state."}}, "run_times": {"relaxation_and_ground_state": ["The learned potential PET-MAD, first guess at the structure, which DFT may not use (7 atoms): 11 s on 4 vCPUs (AMD EPYC).", "r²SCAN+rVV10 single point, 2 runs (7 atoms): 6 s (200 k-points) and 13 s (36 k-points, spin-polarised) on 4 vCPUs.", "r²SCAN+rVV10 relaxation (7 atoms, 36 k-points, 5 steps): 7 s on 4 vCPUs (AMD EPYC).", "r²SCAN+rVV10 single point with band energies, 2 runs (7 atoms, 36 k-points): 11 s (bands at 19 k-points) and 17 s (bands at 50 k-points) on 4 vCPUs (Intel Xeon).", "Together these used 4.3 vCPU-minutes."]}}